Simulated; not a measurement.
{"formula": "TaPdSe5", "space_group": "Cmcm", "property": "optical response and colour of a metal", "method": {"name": "r²SCAN+rVV10", "program": "dft", "known_error": "In our tests on 21 metals, its reflectance near 633 nm missed the measured one by 4 percentage points in the median, but by 19 to 28 in copper, TiN and AuAl₂, and in an earlier test by 38 in VN."}, "notes": ["The spectrum is that of independent particles, without local fields or spin–orbit coupling. The free electrons' damping isn't calculated, but taken as 0.1 eV. The transitions between bands are smeared by 0.1 eV, and their lifetimes, which would smooth peaks and dips, are left out.", "A reflectance is a flat surface's at normal incidence, and the colour is that of its mirror reflection in daylight. They and ε are means over polarisations. The film is free-standing and has that mean ε, and the sunlight is AM1.5G. The sphere is far smaller than the wavelength, and a value for a range is a mean over photon energy.", "Local fields would change ε most for light polarised perpendicular to its layers.", "The lowest plasmon is taken as the first energy at which ε₁ rises through zero with an ε₂ under 2, or under 5 if that zero is sharp. The strongest peak of energy loss can lie far higher."], "structure": {"cell": {"a": 3.482, "b": 12.728, "c": 14.283}, "sites": [["Pd", "4a", 0, 0, 0], ["Ta", "4c", 0, 0.4939, 0.25], ["Se", "4c", 0, 0.8402, 0.25], ["Se", "8f", 0, 0.1021, 0.1493], ["Se", "8f", 0, 0.3915, 0.0826]], "relaxed_in": "r²SCAN+rVV10", "starting_structure": "a guess, made by putting other elements into a known structure and scaling its cell"}, "values": {"unscreened_plasma_energy_of_free_electrons_eV": 3.36, "least_unscreened_plasma_energy_over_polarisations_eV": 0.54, "polarisation_of_plasmon_and_onset": "along a", "lowest_plasmon_eV": 6.52, "interband_onset_eV": null, "reflectance_percent": {"450 nm": 42, "550 nm": 47, "633 nm": 49, "650 nm": 50}, "permittivity_at_633_nm": {"ε1": 2.4, "ε2": 12}, "interband_ε2": {"0.5 eV": 26, "0.75 eV": 29, "1 eV": 23, "1.25 eV": 17, "1.5 eV": 15, "2 eV": 12, "3 eV": 7.2, "5 eV": 8.1}, "colour_CIELAB": {"L*": 74, "a*": -1, "b*": 6, "C*": 6}, "sunlight_absorbed_by_an_opaque_piece_percent": 51, "daylight_through_a_10_nm_film_percent": 37, "width_of_hyperbolic_range_eV": 0.44, "absorption_of_a_small_sphere_in_water_um2_per_um3": {"400 to 700 nm": 20, "700 to 1350 nm": 5.0}, "mean_interband_ε2_from_800_to_2500_nm": 22}, "ground_state": {"method": "r²SCAN+rVV10", "program": "dft", "energy_above_hull_meV_per_atom": 10, "magnetic_order": "none"}, "notes_on_the_results": {"notes": ["The free electrons' plasma energy is 3.36 eV (4.6 along a, 0.5 along b and 3.5 along c). The plasmon is given for light polarised along a, where the crystal conducts best. That polarisation's ε₁ first rises through zero at 1.21 eV, but with an ε₂ of 15 that is too damped to count as a plasmon. The lowest zero that is sharp, or has little loss, is the plasmon at 6.52 eV. By axis, the lowest plasmons are: 6.52 eV (a zero at 1.21 eV is too damped) along a, none under 8 eV along b and none under 8 eV (a zero at 0.50 eV is too damped) along c.", "Up to 8 eV, the mean ε₂ of the transitions between bands has a local peak of 9.0 at 4.5 eV. For light polarised along a, the ε₂ of the transitions between bands is already over 1 at 0.3 eV, the lowest energy that is looked at, so no onset is given. A clear window, in which it stays under 1 just above the plasmon, is looked for only where the plasmon lies under 5 eV.", "At 633 nm, by axis, ε is 2.2 + 20i along a, 12 + 6.8i along b and −6.9 + 10i along c. Depending on the polarisation, it reflects 52% along a, 35% along b and 60% along c, a contrast of 26 points by the unrounded values.", "The absorption of a small sphere of it in water has no strong, clear peak between 0.5 and 5 eV, but rises to 53 μm² per μm³ by 5 eV. The sphere's plasmon needs ε₁ near −3.5 and a small ε₂.", "From 0.3 eV, the lowest energy that is looked at, to 0.74 eV the crystal is hyperbolic: ε₁ is negative for one polarisation and positive for another, and in both larger in size than ε₂. The loss matters least at 0.44 eV, where ε is −98 + 38i along a, 11 + 3.1i along b and −11 + 75i along c. Its upper end is set by the negative ε₁, and just beyond it ε is −19 + 20i along a."]}, "run_times": {"this_property": ["r²SCAN+rVV10 single point with independent-particle optics (14 atoms, 240 k-points, 221 bands, k·p interpolation between the k-points): 1.8 min on 16 vCPUs (AMD EPYC)."]}}